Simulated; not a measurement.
{"reaction": "Si(OMe)3(O2CH) → SiH(OMe)3 + CO2", "what": "β-Hydride elimination from O2CH in (formato)trimethoxysilane, in the gas", "ligands": {"OMe": "methoxo", "O2CH": "formato"}, "about": "Each species is calculated as one uncharged molecule in vacuum, in its lowest form found, whatever its form in a real solid, liquid or vapour. Molecules are chosen to fill series, and some have never been made.", "series": ["β-Hydride elimination from X in Si(OMe)3X, in the gas", "β-Hydride elimination from O2CH in Si(O2CH)Z3, in the gas"], "method": {"program": "The DFT code, in Gaussian basis sets, with all electrons and scalar relativity (X2C).", "structures": "Shapes, conformers and spins were searched with the learned potential OrbMol-v2. The lowest few of each spin were then relaxed in PBE0-D3(BJ), which also gave the harmonic vibrations. That used x2c-TZVPPall on C and H, and the energies' basis on other atoms.", "energies": "Single points on those structures, each with a search for lower electronic states, in x2c-TZVPPall (quadruple zeta from K on) with added diffuse functions, and with no counterpoise correction. Open shells are unrestricted, and so is a singlet where that lowers it. Each species has the spin that is lowest in ωB97M-V, which is the main method. ωB97M(2) is a double hybrid.", "CCSD(T)": "On restricted Hartree–Fock orbitals, in x2c-TZVPPall, plus MP2's change on going to x2c-QZVPPall with added diffuse functions. Hf to Hg instead have cc-pwCVTZ-PP and cc-pwCVQZ-PP, with core potentials. The valence is correlated, with any shells just under it, and the rest is frozen. It isn't extrapolated to a complete basis.", "thermal_terms": "An ideal gas at 1 bar, of rigid rotors with PBE0-D3(BJ)'s unscaled harmonic vibrations. The entropy of modes under about 100 cm⁻¹ is damped by Grimme's formula. Only one conformer counts, so entropies and free energies of floppy molecules are rough. All the methods share these terms, and the spin–orbit shift.", "charges_and_bond_orders": "Intrinsic charges and spin populations come from the DFT code's own form of intrinsic atomic orbitals, and bond orders are Wiberg–Mayer indices in similar orbitals.", "spin_orbit_coupling": "Only degenerate radicals' first-order lowering is counted, from their PBE0 orbitals, or for a free atom from the DFT code's built-in PBE atom."}, "check_against_measurements": "This kind of step is unchecked, as the check had no such case. On 16 measured enthalpies of reductive elimination (of H2, CH4, SiH4 or a halogen, mostly from groups 13 and 14), ωB97M-V is off by a mean of 11 kJ/mol (3.7%), and passes the marks that were set beforehand.", "check_of_the_search": "Of 139 random reactions that were searched again, with 2.5 times the effort and other random starts, 0 of 263 species and 2 of 32 saddles came out over 4 kJ/mol lower. The largest fall in a barrier was 41 kJ/mol (13%). The reaction enthalpies moved by a mean of 0.1 kJ/mol (0.04%). That leaves out 1 whose repeat hadn't ended.", "products_less_reactants": {"enthalpy_at_298_K_kJ_per_mol": {"ωB97M-V": 88.1, "PBE0-D3(BJ)": 83.4, "r²SCAN-D4": 80.9, "ωB97M(2)": 79.0, "CCSD(T)": 85.7}, "agreement": "The 5 values agree on its sign. They span 9 kJ/mol, or 10% of ωB97M-V's.", "its_parts_kJ_per_mol": {"ωB97M-V electronic energy": 99.4, "spin–orbit shift": 0.0, "PBE0-D3(BJ) zero-point energy": -12.4, "heating to 298 K": 1.0}, "PBE0-D3(BJ)_entropy_at_298_K_J_per_mol_K": 149, "ωB97M-V_Gibbs_energy_at_1_bar_kJ_per_mol": {"298 K": 44, "500 K": 13, "700 K": -18}, "D3(BJ)_dispersion's_part_of_PBE0's_value_kJ_per_mol": 10.3}, "barrier": {"path": "One step, in the reactant's spin, in which a hydrogen moves from the ligand's β carbon to the centre, through a four-membered ring. No other mechanism was searched, and one may be faster.", "search": "It's the lowest found in 40 tries with the learned potential OrbMol-v2, refined in PBE0-D3(BJ). Only the potential's own saddle, which lies close by, was followed downhill to both sides.", "check_against_measurements": "This reaction counts as unchecked, as the check had too few cases like it. A check on 9 measured activation energies (of β-hydride elimination from alkyls of B, Al and Ga, and of the decay of SiH4, Si2H6 and GeH4) missed its marks, as only 5 gave a saddle in PBE0. With ωB97M-V added for such saddles, 9 of the same cases give one, and ωB97M-V is off by a mean of 10 kJ/mol (6.3%), and most on Si2H6, whose saddle lies under its products. Its changes between like molecules are 83% off, and too few are clear for a verdict.", "from_the_separate_reactants_to_the_saddle_without_tunnelling": {"enthalpy_at_298_K_kJ_per_mol": {"ωB97M-V": 229.9, "PBE0-D3(BJ)": 215.2, "r²SCAN-D4": 204.7, "ωB97M(2)": 229.2, "CCSD(T)": 236.1}, "agreement": "The 5 values agree on its sign. They span 31 kJ/mol, or 14% of ωB97M-V's.", "its_parts_kJ_per_mol": {"ωB97M-V electronic energy": 241.9, "spin–orbit shift": 0.0, "PBE0-D3(BJ) zero-point energy": -10.1, "heating to 298 K": -1.9}, "PBE0-D3(BJ)_entropy_at_298_K_J_per_mol_K": -17, "ωB97M-V_Gibbs_energy_at_1_bar_kJ_per_mol": {"298 K": 235, "500 K": 237, "700 K": 239}, "D3(BJ)_dispersion's_part_of_PBE0's_value_kJ_per_mol": 0.3}, "saddle_in_PBE0-D3(BJ)": {"imaginary_wavenumber_cm⁻¹": 466, "breaking": [{"bond": "C–H", "length_Å": 1.43, "order": 0.38}, {"bond": "Si–O", "length_Å": 2.101, "order": 0.24}], "forming": [{"bond": "Si–H", "length_Å": 1.636, "order": 0.39}], "moving_hydrogen's_intrinsic_charge_e": -0.12, "centre's_intrinsic_charge_e": 1.68, "atoms_Å": "Si 0.000 0.000 0.000; C -2.237 0.739 -1.298; O -0.835 0.793 -1.167; H -2.737 1.084 -0.387; H -2.572 -0.278 -1.518; H -2.526 1.396 -2.118; C 1.993 0.898 -1.565; O 1.543 0.330 -0.347; H 3.057 1.102 -1.452; H 1.849 0.205 -2.397; H 1.467 1.826 -1.788; C -0.116 -2.674 0.559; O -0.585 -1.505 -0.079; H -0.432 -2.701 1.603; H -0.545 -3.526 0.033; H 0.972 -2.741 0.523; O 0.718 -0.388 1.936; C -0.032 0.494 2.326; O -0.434 1.132 3.223; H -0.718 0.920 1.146"}}, "rates": {"method": "Transition-state theory for this one path, with no tunnelling or recrossing. It's capped where the step or its reverse would outrun the collisions of hard spheres 5 Å across. It's the forward rate alone, in the high-pressure limit, so a small molecule at a reactor's pressure can be far slower, and a surface far faster. The rates aren't checked against measurements, and an error of 10 kJ/mol changes one 8-fold at 300 °C. The methods share their entropies, whose error can be tenfold too, and isn't in the spread.", "200 °C": {"log10_of_the_rate_per_s": {"ωB97M-V": -13.1, "PBE0-D3(BJ)": -11.5, "r²SCAN-D4": -10.4, "ωB97M(2)": -13.1, "CCSD(T)": -13.8}, "spread_across_methods_in_powers_of_ten": 3.5, "in_ωB97M-V": {"set_by": "the saddle", "ΔH_kJ_per_mol": 229, "log10_of_the_prefactor_of_exp(−ΔH/RT)_per_s": 12.2}}, "300 °C": {"log10_of_the_rate_per_s": {"ωB97M-V": -8.6, "PBE0-D3(BJ)": -7.3, "r²SCAN-D4": -6.3, "ωB97M(2)": -8.5, "CCSD(T)": -9.2}, "spread_across_methods_in_powers_of_ten": 2.9, "in_ωB97M-V": {"set_by": "the saddle", "ΔH_kJ_per_mol": 229, "log10_of_the_prefactor_of_exp(−ΔH/RT)_per_s": 12.3}}, "400 °C": {"log10_of_the_rate_per_s": {"ωB97M-V": -5.4, "PBE0-D3(BJ)": -4.3, "r²SCAN-D4": -3.4, "ωB97M(2)": -5.3, "CCSD(T)": -5.9}, "spread_across_methods_in_powers_of_ten": 2.4, "in_ωB97M-V": {"set_by": "the saddle", "ΔH_kJ_per_mol": 229, "log10_of_the_prefactor_of_exp(−ΔH/RT)_per_s": 12.3}}}, "species": [{"species": "Si(OMe)3(O2CH)", "name": "(formato)trimethoxysilane", "formula": "C4H10O5Si", "spin": "singlet", "starts_relaxed": {"by the learned potential": 40, "by DFT, until clearly higher": 4}, "in_PBE0-D3(BJ)": {"bonds_to_the_centre": [{"ligand": "OMe", "count": 2, "distances_Å": {"Si–O": 1.608}, "bond_order": 0.81, "relaxed_force_constant_N_per_m": 529, "ligand's_intrinsic_charge_e": -0.43}, {"ligand": "OMe", "count": 1, "distances_Å": {"Si–O": 1.62}, "bond_order": 0.78, "relaxed_force_constant_N_per_m": 498, "ligand's_intrinsic_charge_e": -0.45}, {"ligand": "O2CH", "count": 1, "binds": "by 1 of its 2 possible donor atoms", "distances_Å": {"Si–O": [1.679, 2.972]}, "sum_of_those_bonds'_orders": 0.67, "relaxed_force_constant_N_per_m": 364, "ligand's_intrinsic_charge_e": -0.51}], "angles_degrees": {"O–Si–O": [100, 108, 110, 114]}, "centre's_charge_e": {"intrinsic": 1.83, "Bader": 3.27}, "dipole_moment_D": 1.74, "highest_filled_level_eV": -8.36, "orbital_gap_eV": 8.05, "zero_point_energy_kJ_per_mol": 403.8, "entropy_at_298_K_J_per_mol_K": 494, "strongest_harmonic_infrared_bands_[cm⁻¹,km/mol]": [[802, 161], [1156, 610], [1220, 480], [1266, 260], [1811, 318]], "atoms_Å": "Si 0.000 0.000 0.000; C -2.378 1.028 -0.798; O -0.972 1.104 -0.650; H -2.873 1.249 0.148; H -2.684 0.034 -1.131; H -2.672 1.764 -1.546; C 1.844 0.294 -1.904; O 1.509 0.221 -0.534; H 2.916 0.471 -1.978; H 1.606 -0.640 -2.422; H 1.314 1.114 -2.394; C -0.149 -2.676 0.248; O -0.605 -1.468 -0.319; H -0.436 -2.744 1.301; H -0.614 -3.500 -0.291; H 0.937 -2.773 0.170; O 0.251 0.181 1.651; C -0.736 0.182 2.538; O -1.902 0.077 2.283; H -0.343 0.292 3.558"}}, {"species": "SiH(OMe)3", "name": "trimethoxysilane", "formula": "C3H10O3Si", "spin": "singlet", "starts_relaxed": {"by the learned potential": 32, "by DFT, until clearly higher": 3}, "in_PBE0-D3(BJ)": {"bonds_to_the_centre": [{"ligand": "H", "count": 1, "distances_Å": {"Si–H": 1.477}, "bond_order": 0.85, "relaxed_force_constant_N_per_m": 290, "ligand's_intrinsic_charge_e": -0.2}, {"ligand": "OMe", "count": 2, "distances_Å": {"Si–O": 1.624}, "bond_order": 0.8, "relaxed_force_constant_N_per_m": 497, "ligand's_intrinsic_charge_e": -0.45}, {"ligand": "OMe", "count": 1, "distances_Å": {"Si–O": 1.636}, "bond_order": 0.75, "relaxed_force_constant_N_per_m": 469, "ligand's_intrinsic_charge_e": -0.47}], "angles_degrees": {"H–Si–O": [106, 110, 114], "O–Si–O": [106, 108, 113]}, "centre's_charge_e": {"intrinsic": 1.57, "Bader": 3.15}, "dipole_moment_D": 1.27, "highest_filled_level_eV": -8.22, "orbital_gap_eV": 8.08, "zero_point_energy_kJ_per_mol": 360.3, "entropy_at_298_K_J_per_mol_K": 430, "strongest_harmonic_infrared_bands_[cm⁻¹,km/mol]": [[875, 225], [897, 215], [1148, 541], [1218, 302], [3023, 134]], "atoms_Å": "Si 0.000 0.000 0.000; H 0.276 -0.875 -1.157; C 1.457 1.952 1.131; O 1.268 1.010 0.096; H 0.607 2.637 1.208; H 2.352 2.531 0.902; H 1.593 1.454 2.094; C -1.751 1.474 -1.395; O -1.428 0.768 -0.219; H -1.520 0.891 -2.294; H -1.207 2.421 -1.449; H -2.820 1.685 -1.387; C -1.235 -1.589 1.790; O -0.129 -0.802 1.408; H -1.082 -1.913 2.819; H -1.325 -2.478 1.158; H -2.165 -1.020 1.731"}}, {"species": "CO2", "name": "carbon dioxide", "formula": "CO2", "smiles": "O=C=O", "spin": "singlet"}], "run_times": ["search over shapes, conformers and spins, with the learned potential OrbMol-v2, 3 runs (3 to 20 atoms): 7 to 134 s each on 4 vCPUs (AMD EPYC).", "PBE0-D3(BJ) relaxations and vibrations, in the DFT code, 2 runs (17 to 20 atoms): 52 to 307 s each on 8 vCPUs (AMD EPYC).", "single points in four functionals, with PBE0's charges and bond orders, in the DFT code, 3 runs (17 to 20 atoms): 43 to 123 s each on 8 vCPUs (AMD EPYC).", "PBE0-D3(BJ) relaxations and vibrations, in the DFT code (3 atoms): 24 s on 4 vCPUs (AMD EPYC).", "single points in four functionals, with PBE0's charges and bond orders, in the DFT code (3 atoms): 18 s on 4 vCPUs (AMD EPYC).", "CCSD(T) in a triple-zeta basis, and MP2 in a quadruple-zeta one, in the DFT code, 2 runs (20 atoms): 405 to 456 s each on 32 vCPUs (AMD EPYC).", "CCSD(T) in a triple-zeta basis, and MP2 in a quadruple-zeta one, in the DFT code (17 atoms): 108 s on 16 vCPUs (AMD EPYC).", "CCSD(T) in a triple-zeta basis, and MP2 in a quadruple-zeta one, in the DFT code (3 atoms): 6 s on 4 vCPUs (AMD EPYC).", "search for the saddle point, with the learned potential OrbMol-v2 (20 atoms): 458 s on 4 vCPUs (AMD EPYC).", "PBE0-D3(BJ) saddle search and vibrations, in the DFT code (20 atoms): 140 s on 8 vCPUs (AMD EPYC)."]}